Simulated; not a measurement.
{"property": "XPS core-level shifts at a defect", "host": "rock-salt MgO", "formula": "MgO", "space_group": "Fm-3m", "defect": "B on a site of Mg next to Na on a site of Mg", "symbol": "B_Mg–Na_Mg(0)", "charge": 0, "series": ["Core-level shifts of B in rock-salt MgO", "Core-level shifts of Na in rock-salt MgO", "Core-level shifts of the host's atoms around a guest on a site of Mg next to Na on a site of Mg in rock-salt MgO"], "method": "Every value is calculated by DFT, and not measured, in the plane-wave PAW program VASP 6.6.1. The cell has 160 sites, on a lattice from r²SCAN in our DFT code, with one mean-value k-point, a cutoff of 410 eV, a finer grid for the density than usual and the PAW files B_GW, Mg_GW, Na_pv and O. The start is the lowest state of this charge in an earlier search of many sites, shapes and spins, in r²SCAN and HSE06. Its relaxation is in the meta-GGA r²SCAN, as a closed shell. That state's bonds, charges and core levels are used to choose at most three atoms, within 5.5 Å of the defect. On that structure, r²SCAN, the screened hybrid HSE06 and the GGA PBEsol give each one's binding energy as the difference of two total energies (ΔSCF), without and with a whole core hole. Its electron leaves the cell, the valence electrons relax, and the atoms and the other core electrons are held. The hole has no spin, and there is no spin–orbit coupling. Such an energy holds a constant of the PAW file, so only its shift is given, from a reference in the same supercell. Our own code aligns each cell with the perfect one by its far atoms' core levels, and takes out the potential of a charged defect's images, as Kumagai and Oba's point charges (Phys. Rev. B 89, 195205) in the crystal's calculated static permittivity. Bader charges are from critic2, with the smooth valence density summed in the whole density's basins, so they can differ from all-electron ones. The warm-ups start from neutral atoms' density, which in a charged cell draws a harmless warning from VASP's mixer (BRMIX).", "definitions": "A positive shift is to a higher binding energy. It's that between two peaks of one sample, with one Fermi level, in the limit of few defects. A defect that moves the Fermi level also moves all the peaks together, which isn't counted. A charged defect's own potential is counted, with no screening by free carriers or by a nearby defect of the other sign. The initial-state part is from the Kohn–Sham core level in the ground state, and the screening part is the rest, which is negative where the electrons screen the hole better than at the reference. The final state is the one that an SCF with a closed shell reached, and there are no satellites, widths or intensities. Few atoms lie beside a dilute defect, so a shift doesn't show that its peak could be seen. A small v is a vacancy.", "lab_check": "This method missed its lab check, whose mark was a mean miss of 25%. On 36 shifts of a host's atom with one or two known bonds changed, r²SCAN's mean miss was 0.63 eV, or 56% of the measured shifts' mean size (59% in HSE06 and 52% in PBEsol). Of the 34 that were measured at 0.3 eV or more, it gave 33 the right sign and 1 almost no shift, but it gave the smaller shift of Si–H in silicon the wrong sign. All are lines of O, C, Si, Ge or As, so no metal's line was checked, and none was measured at a lone defect in a bulk crystal. They are of the same bond at a surface, at an interface or in a film, where its strain, screening and charge differ. Our shift was too large in 13 of the 14 where our defect was charged (mostly O–H), and too small in 15 of the 22 where it was neutral. On 6 shifts between two forms of a guest, mostly in heavily doped or implanted samples, r²SCAN's mean miss was 2.55 eV (89%), with every sign right. Most of that miss is from two shifts in SiO₂ between forms of opposite charge, which it made about 2.5 times too large.", "known_error": "In our tests in r²SCAN, a cell about twice as large moved 35 shifts at 16 charged defects by a mean 0.02 eV (1.5% of their mean size) and at most 0.08, and 12 shifts at 6 neutral ones by a mean 0.04 eV (6%) and at most 0.15, at a deep defect in silicon. A cutoff of 600 eV with harder PAW files for the light elements moved 20 shifts by a mean 0.01 eV (0.7%). Like atoms' core levels in the perfect cells differ by up to 0.04 eV, and mostly by under 0.01, so a shift of under 0.1 eV means little. Searching 61 defects again, with three times the random moves, found a lower state at 7 of their 183 stable charges (4%).", "notes": ["In our test on one pair of gas molecules, the frozen core of this PAW file for B made the B 1s shift 7% larger than all-electron ΔSCF's in PySCF."], "lines": [{"line": "B 1s", "atom": "B1", "which": "the defect's own B", "neighbours_in_r²SCAN": "3 O at 1.40 to 1.43 Å, 2 Mg at 2.43 to 2.44 Å and 1 Na at 2.44 Å", "Bader_charge_in_r²SCAN_e": 2.36, "against": "the line of B_Mg(+1) in the same crystal", "shift_eV": {"r²SCAN": -0.64, "HSE06": -0.66, "PBEsol": -0.62}, "agreement_between_methods": "The three methods agree on the sign. They span 0.04 eV, or 6% of their mean size.", "parts_in_r²SCAN_eV": {"initial_state": -0.68, "screening": 0.04}, "alignment_and_images_included_in_r²SCAN_eV": -0.36, "reference_sites_in_r²SCAN": [{"neighbours": "3 O at 1.41 Å and 3 Mg at 2.44 Å", "Bader_charge_e": 2.36}]}, {"line": "Na 1s", "atom": "Na2", "which": "the defect's own Na", "neighbours_in_r²SCAN": "6 O at 2.15 to 2.24 Å and 1 B at 2.44 Å", "Bader_charge_in_r²SCAN_e": 0.82, "against": "the line of Na_Mg(-1) in the same crystal", "shift_eV": {"r²SCAN": 0.88, "HSE06": 0.87, "PBEsol": 0.84}, "agreement_between_methods": "The three methods agree on the sign. They span 0.04 eV, or 5% of their mean size.", "parts_in_r²SCAN_eV": {"initial_state": 0.88, "screening": 0.0}, "alignment_and_images_included_in_r²SCAN_eV": 0.36, "reference_sites_in_r²SCAN": [{"neighbours": "6 O at 2.22 Å", "Bader_charge_e": 0.82}]}, {"line": "O 1s", "atom": "O4", "which": "the O whose bonds the defect changes most, or one of several such, which is on or near a site of its own, 1.4 Å from the nearest part of the defect", "neighbours_in_r²SCAN": "1 B at 1.40 Å, 3 Mg at 2.14 to 2.25 Å and 1 Na at 2.24 Å", "Bader_charge_in_r²SCAN_e": -1.66, "against": "the line of O in the perfect crystal", "shift_eV": {"r²SCAN": 1.63, "HSE06": 1.64, "PBEsol": 1.53}, "agreement_between_methods": "The three methods agree on the sign. They span 0.11 eV, or 7% of their mean size.", "parts_in_r²SCAN_eV": {"initial_state": 1.43, "screening": 0.2}, "alignment_and_images_included_in_r²SCAN_eV": -0.01, "reference_sites_in_r²SCAN": [{"neighbours": "6 Mg at 2.10 Å", "Bader_charge_e": -1.67}]}], "structure_in_r²SCAN": {"shape": "One B lies 0.88 Å from a 6-fold site of Mg, with 3 O at 1.40 to 1.43 Å, 2 Mg at 2.43 to 2.44 Å and 1 Na at 2.44 Å. One Na lies on a 6-fold site of Mg, with 6 O at 2.15 to 2.24 Å and 1 B at 2.44 Å. Those two atoms are 2.44 Å apart.", "largest_force_eV_per_Å": 0.02, "triplet_above_the_closed_shell_at_this_structure_and_k_point_eV": 5.95, "nearest_and_most_shifted_atoms": {"columns": "atom, x, y and z (Å from the defect's middle), Bader charge (e), and initial-state shift (eV; B 1s, Mg 2p, Na 1s and O 1s) from its own site in the perfect crystal, or for one of the defect's own atoms from its reference", "rows": ["B1 0.839 0.840 -0.273 +2.36 -0.68", "Na2 -0.839 -0.840 0.273 +0.82 +0.88", "O3 1.350 -0.382 0.170 -1.66 +1.42", "O4 -0.384 1.352 0.168 -1.66 +1.43", "O5 1.273 1.273 -1.568 -1.68 +1.73", "O6 -0.744 -2.989 0.253 -1.65 -0.35", "O7 -2.987 -0.744 0.248 -1.65 -0.35", "O8 -0.751 -0.753 2.467 -1.65 -0.42", "O9 -0.746 -0.747 -1.962 -1.65 -0.26", "Mg10 -0.853 1.341 -1.949 +1.67 +0.42", "Mg11 1.337 -0.854 -1.950 +1.67 +0.41", "O12 3.591 1.359 0.255 -1.64 -0.78", "O13 1.356 3.595 0.253 -1.64 -0.78", "Mg14 -2.865 -2.864 0.253 +1.67 +0.02", "O15 1.347 1.350 2.506 -1.64 -0.79", "Mg16 -2.845 -0.759 2.348 +1.67 -0.05", "Mg17 1.341 1.343 -4.047 +1.67 +0.46"]}, "references": {"B_Mg(+1)": "One B lies 0.91 Å from a 6-fold site of Mg, with 3 O at 1.41 Å and 3 Mg at 2.44 Å.", "Na_Mg(-1)": "One Na lies on a 6-fold site of Mg, with 6 O at 2.22 Å."}, "primitive_cell_Å": ["2.1019 -2.1019 0.0000", "-2.1019 0.0000 -2.1019", "2.1019 2.1019 0.0000"], "supercell_matrix": [[1, 4, 5], [-1, -2, 3], [3, -2, -1]], "nearest_image_Å": 12.6}, "run_times": ["r²SCAN relaxation in VASP, with core levels and a triplet's single point, 3 runs (160 atoms): 269 to 703 s each on 16 vCPUs (AMD EPYC, Intel Xeon).", "r²SCAN relaxation of the perfect cell in VASP, with core levels (160 atoms): 172 s on 16 vCPUs (AMD EPYC).", "r²SCAN single point in VASP, and its Bader charges in critic2, 4 runs (160 atoms): 252 to 476 s each on 16 vCPUs (Intel Xeon).", "r²SCAN single points without a core hole and with each, in VASP, from a semilocal warm-up, 4 runs (160 atoms): 284 to 540 s each on 16 vCPUs (AMD EPYC, Intel Xeon).", "HSE06 single point without a core hole, in VASP, from a semilocal warm-up, 4 runs (160 atoms): 680 to 890 s each on 16 vCPUs (AMD EPYC).", "HSE06 single point with a core hole, in VASP, from a semilocal warm-up, 6 runs (160 atoms): 479 to 718 s each on 16 vCPUs (AMD EPYC, Intel Xeon).", "PBEsol single points without a core hole and with each, in VASP, from a semilocal warm-up, 4 runs (160 atoms): 115 to 268 s each on 16 vCPUs (AMD EPYC, Intel Xeon).", "PBEsol single point without a core hole, in VASP, from a semilocal warm-up (160 atoms): 72 s on 16 vCPUs (AMD EPYC)."]}